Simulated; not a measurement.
{"conductor": "Cu (fcc)", "grain_boundary": "asymmetric 52.2° boundary (3 -4 0)/(2 -11 10) (Σ75)", "guest": "O", "series": ["O at the asymmetric 52.2° boundary (3 -4 0)/(2 -11 10) (Σ75) of Cu (fcc)", "2.09 guests per nm² at the asymmetric 52.2° boundary (3 -4 0)/(2 -11 10) (Σ75) of Cu (fcc)"], "method_of_the_energies": "Plane-wave PAW DFT in our DFT code, at 0 K, without vibrations or spin–orbit coupling. The periodic cell has 255 atoms, and two boundaries about 15 Å apart, which an inversion makes alike. r²SCAN relaxed its atoms (to 0.015 eV/Å, on a coarser mesh, and without the program's test for saddles) and its third vector. The energies are single points on a mesh of 20 k-points in the whole zone, in a single layer along the normal, with a Gaussian smearing of 0.15 eV extrapolated to none, and with the search for lower electronic states on. Those in PBEsol and RPBE are on r²SCAN's structures, scaled evenly to each method's own bulk volume. The plane waves fade out smoothly around 540 eV in r²SCAN, 510 eV in PBEsol and 510 eV in RPBE. The segregation energy is the mean cost of moving a guest to the boundary from the perfect crystal, so a negative one favours the boundary. In the perfect crystal the guest has the lowest of 3 forms that r²SCAN relaxed, in holes that a learned potential proposed or in an atom's place. That cell is fixed, and has 144 sites and 78 k-points. Any of the host's atoms that are gained or lost count at the bulk's energy. The clean boundary has the same cutoffs and k-points.", "method_of_the_resistance": "Landauer transmission at zero bias between two semi-infinite perfect crystals, from plane-wave PAW DFT in our DFT code, in r²SCAN, PBEsol and LAK (the meta-GGA of Lebeda, Aschebrock and Kümmel), all on one structure. The junction's potential comes from a slab of 381 atoms, with about 15 Å or more of each crystal, k-points that span 38 Å or more, a Gaussian smearing of 0.1 eV and no search for lower electronic states. Each crystal's potential comes from a bulk run of its own. The plane waves fade out smoothly around 540 eV in r²SCAN, 510 eV in PBEsol and 570 eV in LAK. The conductance per area, G, is averaged over the electrons' energies at 300 K, with the atoms at rest, and is summed over 62 inequivalent k-points in r²SCAN, on a fixed mesh of 12×10. With G₁ and G₂ the perfect crystals' ballistic conductances, the specific resistance is 1/G − (1/G₁ + 1/G₂)/2, a formula that takes the arriving electrons' directions to be randomised. 1 fΩ m² is 10⁻¹⁵ Ω m². The junction is one boundary of the periodic cell, cut midway to the next on each side, and not relaxed again. The program's second, refined self-consistent run was left out.", "structure_found_by": "The clean boundary is the lowest that r²SCAN relaxed after a search on learned potentials. Each of its repeats was given 2 guests. 2 independent searches, and one more from their best, made 3,190 trials on the learned NEP89 and PET-MAD-XS, many with annealing, that varied the guests' places and the host's atoms. The learned PET-MAD ranked the best, and another learned potential annealed the lowest again. r²SCAN relaxed 8 candidates, and this is the lowest that ended soundly, as the relaxation's mesh ranked them. No larger repeat was tried, and the search kept the boundary to a layer about 10 Å thick. The host could rebuild, so the added resistance includes any change of the host's own form, and the segregation energy any gain that the clean boundary's search had missed.", "tests": "For three lone O and C atoms at such boundaries in Ru and Cu, finer meshes at the boundary changed the segregation energy by at most 0.025 eV (2.5%). A finer sum over k-points, with 15 Å of each crystal in place of 11, changed the added resistance by at most 3% of itself. Thicker grains weren't tested with a guest. Without one, grains about 1.7 times as thick changed the resistance by 7% in MoSi2, by 4% in Cu and by under 2% in seven other conductors. On 15 ordered grain boundaries in 11 conductors, 25 Å of each crystal in the slab changed the resistance by at most 0.5%. As a second code, SIESTA with TBtrans repeated 21 of our smaller general boundaries and faults in PBEsol, on the same structures and by the same formula. Of those, 9 had guests, and all were drawn at random. Our DFT code's whole resistance differed from SIESTA's by a median 0.9%, and by at most 19%.", "lab_check": "We found no usable measurement of what a known amount of an impurity adds to a boundary's resistance. On elemental metals' clean boundaries this method missed its lab check, as in earlier studies, since real polycrystals resisted up to several times as much. These energies haven't been compared with measurements.", "geometry": {"chosen": "At random, from the boundaries with unlike planes on the two sides that fit a small periodic cell, are turned by over 15° and lie over 10° from a symmetric one, leaving out those near Σ3 to Σ11. It stands for a general boundary, but isn't a draw from a real film's.", "lower grain": {"plane": "(3 -4 0)", "along_x": "[4 3 1]"}, "upper grain": {"plane": "(2 -11 10)", "along_x": "[5 0 -1]"}, "disorientation_deg": 52.2, "that_smallest_equivalent_rotation's_axis_from_the_boundary's_normal_deg": 90, "sigma": 75, "largest_strain_of_either_grain_in_the_plane_percent": 0.0, "r²SCAN_lattice_constants_A": [3.576, 3.576, 3.576]}, "doubts": ["Some of these results are doubtful; see the notes after them."], "guests_per_nm2": 2.09, "segregation_energy_eV": {"r²SCAN": -1.28, "PBEsol": -1.29, "RPBE": -1.09}, "resistance": {"r²SCAN": {"specific_resistance_fOhm_m2": 0.388, "conductance_per_fOhm_m2": 0.8035, "perfect_crystal's_ballistic_conductance_per_fOhm_m2": 1.17, "percent_of_channels_reflected": 31.2, "percent_that_must_reflect_for_want_of_a_channel_at_the_same_wavevector_of_this_cell": 3.0, "change_in_the_resistance_on_every_other_k_point_percent": -0.2}, "PBEsol": {"specific_resistance_fOhm_m2": 0.382, "conductance_per_fOhm_m2": 0.8081, "perfect_crystal's_ballistic_conductance_per_fOhm_m2": 1.17, "percent_of_channels_reflected": 30.9, "percent_that_must_reflect_for_want_of_a_channel_at_the_same_wavevector_of_this_cell": 3.0, "change_in_the_resistance_on_every_other_k_point_percent": -0.3}, "LAK": {"specific_resistance_fOhm_m2": 0.397, "conductance_per_fOhm_m2": 0.7974, "perfect_crystal's_ballistic_conductance_per_fOhm_m2": 1.17, "percent_of_channels_reflected": 31.6, "percent_that_must_reflect_for_want_of_a_channel_at_the_same_wavevector_of_this_cell": 3.0, "change_in_the_resistance_on_every_other_k_point_percent": -0.5}}, "its_range_across_methods_as_percent_of_their_mean": 3.7, "resistivity_that_one_such_boundary_across_a_line_every_10_nm_would_add_uOhm_cm": {"r²SCAN": 3.88, "PBEsol": 3.82, "LAK": 3.97}, "the_clean_boundary": {"r²SCAN_energy_J_m2": 0.93, "specific_resistance_fOhm_m2": {"r²SCAN": 0.196, "PBEsol": 0.195, "LAK": 0.202}}, "added_resistance": {"fOhm_m2": {"r²SCAN": 0.192, "PBEsol": 0.187, "LAK": 0.195}, "as_percent_of_the_clean": {"r²SCAN": 98.3, "PBEsol": 95.7, "LAK": 96.5}, "agreement": "Every method has the resistance rise.", "fOhm_m2_on_every_other_k_point": {"r²SCAN": 0.189, "PBEsol": 0.183, "LAK": 0.191}}, "the_boundary": {"about": "In r²SCAN, against the perfect crystal with as many atoms. An atom is disturbed if its dozen or so nearest neighbours lie, as a root mean square, over 0.25 Å from their places on either side. Those counts, the distances and the holes are of the host's atoms alone. A guest's neighbours reach to 1.25 times its shortest bond to another element, allowing for the atoms' sizes.", "guests": [{"height_over_the_boundary's_plane_A": 0.1, "neighbours_A": [["Cu", 1.93], ["Cu", 1.94], ["Cu", 1.97], ["Cu", 2.05], ["Cu", 2.09]], "Voronoi_volume_A3": 9.8, "Bader_charge_e": -1.11}, {"height_over_the_boundary's_plane_A": 0.6, "neighbours_A": [["Cu", 1.94], ["Cu", 1.96], ["Cu", 1.99], ["Cu", 2.02], ["Cu", 2.38]], "Voronoi_volume_A3": 9.9, "Bader_charge_e": -1.1}], "the_guest_in_the_bulk": {"sort": "an added atom", "neighbours_A": [["Cu", 1.96], ["Cu", 1.96], ["Cu", 1.97], ["Cu", 1.97], ["Cu", 1.97], ["Cu", 1.97]], "Voronoi_volume_A3": 7.6, "Bader_charge_e": -1.17}, "host's_atoms_gained_by_each_repeat": 1, "with_the_guests": {"repeat's_area_A2": 95.9, "excess_volume_A3_per_A2": 0.38, "disturbed_atoms_per_nm2": 37.5, "thickness_of_their_layer_A": 6.5, "change_in_pairs_within_3.05_A_per_nm2": {"Cu–Cu": -17.7}, "shortest_distances_A": {"Cu–Cu": {"here": 2.32, "in_the_bulk": 2.53}}, "roomiest_hole's_distance_to_its_atoms_A": {"here": 2.12, "in_the_bulk": 1.79}}, "clean": {"repeat's_area_A2": 95.9, "excess_volume_A3_per_A2": 0.21, "disturbed_atoms_per_nm2": 38.6, "thickness_of_their_layer_A": 5.9, "change_in_pairs_within_3.05_A_per_nm2": {"Cu–Cu": -10.4}, "shortest_distances_A": {"Cu–Cu": {"here": 2.29, "in_the_bulk": 2.53}}, "roomiest_hole's_distance_to_its_atoms_A": {"here": 2.0, "in_the_bulk": 1.79}}}, "structure": {"repeat_in_the_plane_A": [[9.1162, 0.0, 0.0], [2.1037, 10.5187, 0.0]], "lower_crystal": {"fills_the_heights_below_A": -0.179, "vectors_A": [[0.7012, 3.5062, 0.0], [-8.415, 3.5062, 0.0], [-2.4544, 0.4909, 0.3576]], "atoms_A": [["Cu", 1.402, 7.012, 0.0]]}, "atoms_between_A": [["Cu", 1.409, 7.021, -0.003], ["Cu", 0.0, 0.0, 0.0], ["Cu", 0.695, 3.498, 0.003], ["Cu", 8.08, 7.517, 0.357], ["Cu", 6.665, 0.485, 0.374], ["Cu", 7.361, 3.982, 0.374], ["Cu", 4.899, 4.484, 0.687], ["Cu", 4.195, 0.971, 0.703], ["Cu", 5.618, 8.011, 0.719], ["Cu", 3.157, 8.497, 1.053], ["Cu", 2.453, 4.986, 1.062], ["Cu", 1.735, 1.457, 1.084], ["Cu", 9.825, 8.984, 1.434], ["Cu", 9.118, 5.471, 1.441], ["Cu", 8.412, 1.946, 1.476], ["Cu", 6.668, 5.975, 1.761], ["Cu", 5.955, 2.427, 1.778], ["Cu", 7.367, 9.471, 1.804], ["Cu", 3.481, 2.927, 2.118], ["Cu", 4.217, 6.478, 2.135], ["Cu", 4.898, 9.954, 2.14], ["Cu", 1.041, 3.435, 2.494], ["Cu", 1.76, 6.959, 2.494], ["Cu", 2.44, 10.433, 2.537], ["Cu", 8.421, 7.451, 2.843], ["Cu", 7.722, 3.914, 2.882], ["Cu", 7.012, 0.391, 2.904], ["Cu", 5.244, 4.413, 3.101], ["Cu", 4.535, 0.889, 3.194], ["Cu", 5.969, 7.954, 3.244], ["Cu", 2.825, 4.927, 3.551], ["Cu", 3.501, 8.434, 3.575], ["Cu", 2.071, 1.372, 3.596], ["Cu", 9.486, 5.427, 3.949], ["Cu", 10.145, 8.892, 3.978], ["Cu", 8.757, 1.862, 4.022], ["Cu", 6.996, 5.903, 4.191], ["Cu", 6.326, 2.338, 4.259], ["Cu", 7.705, 9.376, 4.355], ["Cu", 3.835, 2.852, 4.594], ["Cu", 4.588, 6.439, 4.667], ["Cu", 5.217, 9.882, 4.677], ["Cu", 1.402, 3.402, 4.938], ["Cu", 2.133, 6.884, 4.982], ["Cu", 2.731, 10.352, 5.119], ["Cu", 8.642, 7.313, 5.331], ["Cu", 8.139, 3.891, 5.401], ["Cu", 5.579, 4.304, 5.441], ["Cu", 7.328, 0.3, 5.505], ["Cu", 4.902, 0.824, 5.625], ["Cu", 6.28, 7.937, 5.884], ["Cu", 3.223, 4.854, 6.033], ["Cu", 2.411, 1.389, 6.034], ["Cu", 3.748, 8.372, 6.111], ["Cu", 10.272, 8.618, 6.495], ["Cu", 9.061, 1.864, 6.523], ["Cu", 9.974, 5.625, 6.595], ["Cu", 7.074, 5.699, 6.609], ["Cu", 6.646, 2.396, 6.73], ["Cu", 7.97, 9.464, 7.106], ["Cu", 5.38, 9.8, 7.234], ["Cu", 4.777, 6.436, 7.237], ["Cu", 1.639, 3.452, 7.291], ["Cu", 5.106, 4.046, 7.695], ["Cu", 2.658, 9.962, 7.76], ["Cu", 8.459, 7.175, 7.783], ["O", 2.984, 1.085, 7.895], ["Cu", 8.511, 4.215, 7.966], ["Cu", 5.033, 1.06, 8.008], ["Cu", 2.653, 7.488, 8.113], ["O", 9.165, 1.212, 8.371], ["Cu", 3.001, 5.117, 8.475], ["Cu", 6.271, 7.995, 8.547], ["Cu", 7.294, 0.625, 8.715], ["Cu", 3.427, 2.738, 8.79], ["Cu", 6.607, 5.567, 8.959], ["Cu", 9.799, 8.69, 9.051], ["Cu", 6.757, 3.018, 9.131], ["Cu", 10.002, 6.05, 9.265], ["Cu", 4.171, 9.064, 9.517], ["Cu", 1.693, 1.088, 9.544], ["Cu", 1.281, 3.648, 9.649], ["Cu", 4.483, 6.629, 9.758], ["Cu", 7.626, 9.706, 9.856], ["Cu", 4.799, 4.184, 10.129], ["Cu", 8.0, 7.186, 10.228], ["Cu", 5.155, 1.645, 10.284], ["Cu", 8.287, 4.616, 10.46], ["Cu", 8.651, 2.135, 10.503], ["Cu", 2.05, 10.117, 10.534], ["Cu", 2.35, 7.62, 10.633], ["Cu", 2.691, 5.176, 10.957], ["Cu", 3.401, 0.133, 11.054], ["Cu", 5.915, 8.197, 11.095], ["Cu", 3.031, 2.647, 11.171], ["Cu", 6.236, 5.708, 11.414], ["Cu", 6.969, 0.641, 11.503], ["Cu", 9.39, 8.695, 11.58], ["Cu", 6.584, 3.181, 11.604], ["Cu", 9.703, 6.18, 11.808], ["Cu", 1.286, 1.159, 12.034], ["Cu", 3.78, 9.175, 12.059], ["Cu", 0.918, 3.674, 12.061], ["Cu", 4.126, 6.703, 12.267], ["Cu", 7.294, 9.731, 12.526], ["Cu", 4.459, 4.201, 12.549], ["Cu", 4.816, 1.693, 12.656], ["Cu", 7.64, 7.237, 12.732], ["Cu", 7.964, 4.726, 12.975], ["Cu", 10.783, 10.21, 13.06], ["Cu", 8.315, 2.188, 13.062], ["Cu", 2.017, 7.716, 13.169], ["Cu", 2.347, 5.224, 13.421], ["Cu", 3.055, 0.22, 13.582], ["Cu", 2.684, 2.721, 13.609], ["Cu", 5.539, 8.247, 13.632], ["Cu", 5.87, 5.749, 13.884], ["Cu", 6.223, 3.238, 14.074], ["Cu", 6.58, 0.729, 14.076], ["Cu", 9.031, 8.757, 14.112], ["Cu", 9.375, 6.256, 14.315], ["Cu", 9.699, 3.744, 14.538], ["Cu", 0.951, 1.237, 14.57], ["Cu", 3.43, 9.261, 14.584], ["Cu", 3.772, 6.768, 14.771], ["Cu", 4.103, 4.267, 15.011], ["Cu", 6.925, 9.791, 15.081], ["Cu", 4.458, 1.771, 15.111], ["Cu", 7.277, 7.282, 15.222]], "upper_crystal": {"fills_the_heights_above_A": 15.341, "vectors_A": [[9.1162, 0.0, 0.0], [2.1037, 10.5187, 0.0], [0.3506, -2.5011, 0.1192]], "atoms_A": [["Cu", 7.269, 7.279, 15.281]]}}, "notes_on_the_results": {"doubts": ["The host has changed its form, which the added resistance includes. With the guests taken out again, r²SCAN relaxes it to 0.12 eV a repeat above the clean form, where it has 0.193 fΩ m² against the clean form's 0.196."]}, "run_times": ["search for the boundary's low forms, on the learned potentials NEP89, PET-MAD-XS and PET-MAD, 3 runs: 4,221 to 4,287 s each on 32 vCPUs (AMD EPYC).", "anneals by molecular dynamics, and relaxations with a learned potential, and not DFT (253 atoms): 343 s on one shared H100.", "r²SCAN relaxation of a form of the boundary, in our DFT code, 8 runs (251 to 255 atoms): 15 to 21 s each on one H200.", "r²SCAN single points of the grains' perfect crystals, in our DFT code, 2 runs (1 atoms): 8 to 14 s each on one H200.", "r²SCAN relaxation of the clean boundary, in our DFT code (249 atoms): 11 s on one H200.", "relaxations of the guest in the perfect crystal's holes, on the learned potential PET-MAD (145 atoms): 118 s on 16 vCPUs (AMD EPYC).", "r²SCAN relaxation of the guest in the perfect crystal, in our DFT code, 3 runs (144 to 145 atoms): 145 to 305 s each on 16 vCPUs (AMD EPYC).", "r²SCAN single point of the perfect supercell, in our DFT code (144 atoms): 45 s on 16 vCPUs (AMD EPYC).", "r²SCAN single point of the guest in the perfect crystal, in our DFT code (145 atoms): 108 s on one H200.", "r²SCAN single point of the perfect supercell, in our DFT code (144 atoms): 127 s on one H200.", "PBEsol relaxation of the bulk, in our DFT code (1 atoms): 6 s on 16 vCPUs (AMD EPYC).", "PBEsol single point of the guest in the perfect crystal, in our DFT code (145 atoms): 56 s on one H200.", "PBEsol single point of the perfect supercell, in our DFT code (144 atoms): 35 s on one H200.", "RPBE relaxation of the bulk, in our DFT code (1 atoms): 6 s on 16 vCPUs (AMD EPYC).", "RPBE single point of the guest in the perfect crystal, in our DFT code (145 atoms): 69 s on one H200.", "RPBE single point of the perfect supercell, in our DFT code (144 atoms): 41 s on one H200.", "r²SCAN single point of the bicrystal with its guests, in our DFT code (255 atoms): 82 s on one H200.", "PBEsol single point of the bicrystal with its guests, in our DFT code (255 atoms): 42 s on one H200.", "PBEsol single points of the grains' perfect crystals, in our DFT code (1 atoms): 14 s on one H200.", "RPBE single point of the bicrystal with its guests, in our DFT code (255 atoms): 45 s on one H200.", "RPBE single points of the grains' perfect crystals, in our DFT code (1 atoms): 12 s on one H200.", "r²SCAN single point of the bicrystal, in our DFT code (249 atoms): 128 s on one H200.", "PBEsol single point of the bicrystal, in our DFT code (249 atoms): 43 s on one H200.", "RPBE single point of the bicrystal, in our DFT code (249 atoms): 45 s on one H200.", "r²SCAN transmission in our DFT code, 3 runs (378 to 381 atoms): 236 to 246 s each on one H200.", "PBEsol transmission in our DFT code, 2 runs (378 to 381 atoms): 222 to 226 s each on one H200.", "LAK transmission in our DFT code, 2 runs (378 to 381 atoms): 259 to 264 s each on one H200.", "r²SCAN relaxation of the boundary with its guests taken out again, in our DFT code (251 atoms): 17 s on one H200."]}